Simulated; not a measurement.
{"material": "amorphous Si₅₀B₄₄P₆ oxide", "nominal_atomic_percent": {"B": 15.66, "O": 64.41, "P": 2.14, "Si": 17.79}, "how_its_cells_were_made": "The learned potential PET-MAD-S 1.6 cooled 6 melts of about 101 atoms (starting temperature 4000 to 4500 K) at 110 to 120 K/ps, with its pressure corrected to DFT's, to 45% of their starting temperature, and then to 300 K in a few ps. VASP, in r²SCAN+rVV10 without spin, then relaxed each glass's atoms and volume at 0 K. Springs kept the hot anions from pairing. So fast a quench leaves more disorder than a real glass has, and the composition may really crystallise or unmix.", "caution": "Some of these results are doubtful; see the notes after them.", "cells": 6, "density": {"method": "The volume that VASP's r²SCAN+rVV10 gave after the learned potential's quench.", "known_error": "It was 4% from the measured density (root mean square) in 45 oxide glasses and dense films.", "g_per_cm3": 2.08}, "thermal_conductivity": {"method": "Calculated by the harmonic theory of Allen and Feldman, in r²SCAN+rVV10 without spin, by our plane-wave PAW DFT code. That relaxed each cell's atoms again at its volume, to 0.003 eV/Å, and found its force constants by perturbation theory, at 500 eV and Γ. They were interpolated to 4×4×4 wavevectors, with the long-ranged forces of the Born charges. A mode's diffusivity sums its couplings to the others by the heat flux, and we gave that sum's delta function a Gaussian's standard deviation of 1.7 to 1.8 meV, which is four spacings of the lower half of the modes. The modes have Bose–Einstein statistics, and the structure is frozen at every temperature. Anharmonicity, the long free paths of sound waves, any electrons' heat and a film's interfaces are left out.", "known_error": "It usually reads low, and it failed its check on films. For about 55 bulk oxide glasses at room temperature, it gave a median 0.8 of the measured value, and 0.65 to 1.1 for eight in ten. About a quarter of those were measured as diffusivities, which we multiplied by our own heat capacities. For 19 oxide and nitride films the median was 0.8 too, but that range was 0.5 to 1.6, and it predicted the changes between one laboratory's films no better than assuming none. In–Zn and In–Ga–Zn oxides read 0.45 to 0.75, and no oxide of Hf or Zr could be checked. Other temperatures are nearly unchecked, and the cold values can be much lower still, as Si₃N₄'s was at 100 K.", "numerical_tests": "In tests on three to fourteen oxide cells each, other k-points, a higher cutoff or HSE06 moved the value at 300 K by under 2%. Twice the atoms moved Al₂O₃'s by 2%, and SiO₂'s by −1 ± 8%. VASP's force constants, with our own sum, agreed within 3% in two cells.", "cautions": ["Some of these results are doubtful; see the notes after them."], "at_300_k_w_per_m_k": 0.697, "its_standard_error_over_the_cells": 0.02, "by_cell_at_300_k_w_per_m_k": {"1": 0.67, "2": 0.669, "3": 0.74, "4": 0.709, "5": 0.755, "6": 0.638}, "thermal_diffusivity_at_300_k_mm2_per_s": 0.427, "by_temperature_w_per_m_k": {"100 K": 0.351, "150 K": 0.477, "200 K": 0.57, "250 K": 0.641, "300 K": 0.697, "400 K": 0.78, "500 K": 0.836, "600 K": 0.876}, "notes_on_the_results": {"cautions": ["In cell 1, some interpolated modes away from Γ are imaginary, and are left out."]}}, "minimum_thermal_conductivity": {"method": "Cahill and Pohl's formula, for comparison, with the speeds of sound from Voigt's averages of VASP's r²SCAN+rVV10 elastic constants. For those a learned potential proposed how the ions follow a strain.", "known_error": "For about 75 oxides and nitrides, the value at 300 K was a median 1.0 times the measured one, and 0.7 to 1.6 for eight in ten. Such cells' Young's moduli average about a fifth under the measured ones, so the speeds are probably a tenth low.", "longitudinal_and_transverse_speeds_km_per_s": [4.71, 2.83], "at_300_k_w_per_m_k": 0.9, "at_high_temperature_w_per_m_k": 0.99}, "thermodynamics": {"method": "Our harmonic sums over the same r²SCAN+rVV10 modes of our DFT code, at constant volume.", "known_error": "They weren't checked against measurements. They leave out anharmonicity, expansion, the glass transition and the configurational entropy.", "heat_capacity_j_per_g_k": {"100 K": 0.294, "150 K": 0.441, "200 K": 0.571, "250 K": 0.684, "300 K": 0.782, "400 K": 0.939, "500 K": 1.05, "600 K": 1.13}, "vibrational_entropy_at_300_k_j_per_k_and_mole_of_atoms": 14.0, "zero_point_energy_mev_per_atom": 115.0}, "vibrations": {"method": "Our sums over the same harmonic r²SCAN+rVV10 modes and Allen–Feldman diffusivities of our DFT code, with the cells pooled. A participation ratio is 1 where all atoms share a mode's energy equally.", "known_error": "They weren't checked against measurements. In four cells of various glasses, VASP's wavenumbers agreed within about 5 cm⁻¹ (root mean square). So small a cell describes the lowest band poorly, and overstates a localised mode's participation ratio.", "columns": ["per cent of the modes", "their mean diffusivity in mm²/s", "per cent of the conductivity at 300 K", "their mean participation ratio at Γ", "per cent of the infrared intensity at Γ, by the Born charges of every cell"], "by_wavenumber_per_cm": {"0 to 100": [8.0, 0.671, 22.6, 0.45, 0.0], "100 to 200": [10.4, 0.578, 24.2, 0.43, 0.1], "200 to 300": [9.4, 0.483, 17.1, 0.42, 0.4], "300 to 400": [10.3, 0.408, 14.1, 0.44, 2.2], "400 to 500": [9.6, 0.31, 8.7, 0.43, 5.0], "500 to 600": [6.5, 0.221, 3.5, 0.33, 3.3], "600 to 700": [7.5, 0.242, 3.6, 0.23, 3.6], "700 to 800": [5.7, 0.294, 2.7, 0.31, 2.7], "800 to 900": [4.8, 0.164, 1.0, 0.21, 4.7], "900 to 1000": [4.8, 0.107, 0.5, 0.15, 7.5], "1000 to 1100": [5.4, 0.154, 0.6, 0.15, 16.8], "1100 to 1200": [5.6, 0.185, 0.6, 0.16, 13.5], "1200 to 1300": [2.5, 0.125, 0.1, 0.1, 11.0], "1300 to 1400": [5.4, 0.285, 0.4, 0.15, 21.1], "1400 to 1500": [3.4, 0.348, 0.2, 0.13, 6.8], "1500 to 1600": [0.6, 0.148, 0.0, 0.06, 1.0], "2000 to 2100": [0.1, 0.005, 0.0, 0.02, 0.2]}}, "dielectric_response": {"method": "Perturbation theory in r²SCAN+rVV10 by our DFT code, on a shifted 2×2×2 mesh, with the ions' part from the harmonic modes at Γ. One soft mode can dominate that part in a cell, so these are medians over every cell.", "known_error": "These weren't themselves checked against measurements. In 356 oxide cells both constants were a median 2% above those of a method in VASP, whose static constant erred by about 25% against measured oxides. That one was 1.6 to 1.8 times too high for five of nine films with much La or Zr, and only 0.4 to 0.6 of the four highest measured constants, those of Nb₂O₅, SrTa₂O₆, LaLuO₃ and a bismuth borate.", "electronic_dielectric_constant": 2.14, "static_dielectric_constant": 3.69, "mean_born_charges_e": {"B": 2.25, "O": -1.55, "P": 3.31, "Si": 3.23}}, "notes_on_the_results": {"caution": ["In these cells, as last relaxed in r²SCAN+rVV10 by our DFT code, boron has only two neighbours within 2 Å at 1 of 95 sites. The learned potential's fast quench often leaves such atoms, which a real glass needn't have. In r²SCAN+rVV10, cells with them typically have a harmonic mode at 1,800 to 2,100 cm⁻¹, which cells without them lack."]}, "run_times": ["r²SCAN+rVV10 relaxation, perturbation theory with a field and Allen–Feldman sums in our DFT code, 6 runs (101 to 102 atoms): 391 to 469 s each on 16 vCPUs (AMD EPYC)."]}